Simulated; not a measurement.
{"formula": "SrAg5Al2", "space_group": "Immm", "property": "relaxed structure and formation energy", "method": {"name": "r²SCAN", "program": "dft", "known_error": "On alloys and other crystals with few anions or none in our tests, it missed measured formation enthalpies by 0.05 eV per atom and volumes by 1.5% on average. Its competing phases and elements may have used any of our builds. Put on one zero, their energies agreed within 0.13 meV per atom in nine of ten, but about one magnetic run in fifty ended in another state."}, "notes": ["A learned potential took the relaxation's first steps, and DFT finished it. No distortion of lower symmetry was looked for, except any that an order of spins or orbitals brings, so the crystal may be unstable against one.", "The hull is built from a list of measured and predicted phases of these elements, in the same method. Most of those were relaxed by a learned potential and then loosely by DFT, which in a few left the potential's cell as it was.", "In our tests the cohesive energies of 22 transition metals missed by 0.4 eV per atom on average, and a compound carries its elements' errors in proportion.", "The states at the Fermi level are averaged over about 0.1 eV.", "A label such as Ag1 counts that element's sites, in the structure's order.", "The formation energy is relative to fcc Sr (ferromagnetic in r²SCAN, unlike the real metal; the moments lower that metal by about 8 meV per Sr atom), fcc Ag and fcc Al.", "Our list of phases has no other structure of this formula, so none was compared."], "values": {"formation_energy_eV_per_atom": -0.12, "energy_above_hull_meV_per_atom": 96, "cohesive_energy_eV_per_atom": 3.04, "band_gap_eV": 0.0, "states_at_fermi_level_per_eV_per_atom": 0.41, "unenhanced_sommerfeld_coefficient_mJ_per_K2_per_mol_of_atoms": 0.97, "density_g_per_cm3": 6.87, "volume_Å3_per_atom": 20.57, "magnetic_order": "none", "dimensions_of_bonding": 3, "is_polar": false, "nearest_neighbours_Å": {"Ag–Al": 2.59, "Sr–Al": 3.39}, "neighbours": {"Sr": "4 Al at 3.39 Å, 14 Ag (8 at 3.47, 2 at 3.75 and 4 at 4.02 Å) and 2 Sr at 4.14 Å", "Ag1": "2 Al at 2.62 Å (180° apart), 8 Ag at 2.95 Å and 2 Sr at 3.75 Å", "Ag2": "3 Al (1 at 2.59 and 2 at 2.73 Å), 6 Ag at 2.85 to 3.16 Å and 2 Sr at 3.47 Å", "Al": "7 Ag (2 at 2.59, 1 at 2.62 and 4 at 2.73 Å) and 2 Sr at 3.39 Å"}, "lowest_mixture_of_other_formulas": [{"formula": "Sr2Ag6Al3", "space_group": "R-3c", "share_of_atoms": 0.688, "formation_energy_eV_per_atom": -0.286, "structure_is_by_analogy": true}, {"formula": "Ag4Al", "space_group": "P2_13", "share_of_atoms": 0.312, "formation_energy_eV_per_atom": -0.062, "structure_is_by_analogy": true}], "energy_above_that_mixture_meV_per_atom": 96}, "structure": {"cell": {"a": 4.141, "b": 7.495, "c": 10.606}, "sites": [["Sr", "2a", 0, 0, 0], ["Ag", "2d", 0.5, 0, 0.5], ["Ag", "8l", 0, 0.19, 0.3544], ["Al", "4j", 0.5, 0, 0.2533]], "relaxed_in": "r²SCAN", "before_relaxation": {"source": "a calculated one from the Alexandria database", "space_group": "Immm", "cell": {"a": 4.07, "b": 7.712, "c": 10.719}, "sites": [["Sr", "2a", 0, 0, 0], ["Ag", "2d", 0.5, 0, 0.5], ["Ag", "8l", 0, 0.1924, 0.3535], ["Al", "4j", 0.5, 0, 0.2518]]}}, "notes_on_the_results": {"notes": ["No lower state came from starting with parallel spins."]}, "run_times": {"relaxation_and_ground_state": ["The learned potential PET-MAD, first guess at the structure, which DFT may not use (8 atoms): 15 s on 4 vCPUs (AMD EPYC).", "r²SCAN single point, 5 runs (8 atoms): from 11 s (72 k-points, spin-polarised) to 22 s (540 k-points) on 4 vCPUs, summing to 79 s.", "r²SCAN relaxation, 2 runs (8 atoms): 9 s (288 k-points, 5 steps) and 13 s (540 k-points, 4 steps) on 16 vCPUs.", "r²SCAN single point with band energies (8 atoms, 288 k-points, bands at 244 k-points): 11 s on 16 vCPUs (AMD EPYC).", "Together these used 15 vCPU-minutes."]}}